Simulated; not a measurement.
{"formula": "Y2MnAg", "space_group": "P4/mmm", "property": "optical response and colour of a metal", "method": {"name": "r²SCAN", "program": "dft", "known_error": "In our tests on 21 metals, its reflectance near 633 nm missed the measured one by 4 percentage points in the median, but by 19 to 28 in copper, TiN and AuAl₂, and in an earlier test by 38 in VN."}, "notes": ["The spectrum is that of independent particles, without local fields or spin–orbit coupling. The free electrons' damping isn't calculated, but taken as 0.1 eV. The transitions between bands are smeared by 0.1 eV, and their lifetimes, which would smooth peaks and dips, are left out.", "A reflectance is a flat surface's at normal incidence, and the colour is that of its mirror reflection in daylight. They and ε are means over polarisations. The film is free-standing and has that mean ε, and the sunlight is AM1.5G. The sphere is far smaller than the wavelength, and a value for a range is a mean over photon energy. The dip is the lowest clear local minimum from 390 to 750 nm, and its place is only rough.", "r²SCAN puts the filled d bands of Ag too high, so any transitions from them begin too low, in a true metal by some tenths of an eV. These are the figures of the magnetic order that is given, and can change much with that order. The plasma energy and colour can be far off if the moments are false.", "The lowest plasmon is taken as the first energy at which ε₁ rises through zero with an ε₂ under 2, or under 5 if that zero is sharp. The strongest peak of energy loss can lie far higher. Over 8 eV ε₁ often grazes zero, so the plasmon can be many eV wide, and another zero could have counted. Its energy hasn't been tested against measurement.", "The remaining notes are on the crystal's structure and ground state.", "r²SCAN can give a metal moments that are too large, or that the real one lacks, and can choose the wrong order."], "structure": {"cell": {"a": 3.627, "c": 7.238}, "sites": [["Y", "2g", 0, 0, 0.2464], ["Mn", "1c", 0.5, 0.5, 0], ["Ag", "1d", 0.5, 0.5, 0.5]], "relaxed_in": "r²SCAN", "starting_structure": "a calculated one from the Alexandria database"}, "values": {"unscreened_plasma_energy_of_free_electrons_eV": 4.33, "least_unscreened_plasma_energy_over_polarisations_eV": 4.27, "polarisation_of_plasmon_and_onset": "none, as they are those of the mean ε", "lowest_plasmon_eV": 11.7, "interband_onset_eV": null, "reflectance_percent": {"450 nm": 35, "550 nm": 41, "633 nm": 55, "650 nm": 58}, "permittivity_at_633_nm": {"ε1": -5.1, "ε2": 7.8}, "dip_in_reflectance": {"wavelength_nm": 450, "reflectance_percent": 35}, "interband_ε2": {"0.5 eV": 56, "0.75 eV": 38, "1 eV": 24, "1.25 eV": 18, "1.5 eV": 19, "2 eV": 7.3, "3 eV": 8.8, "5 eV": 5.1}, "plasmonic_quality_−ε1/ε2_at_633_nm": 0.65, "colour_CIELAB": {"L*": 72, "a*": 6, "b*": 8, "C*": 10}, "sunlight_absorbed_by_an_opaque_piece_percent": 42, "daylight_through_a_10_nm_film_percent": 48, "width_of_hyperbolic_range_eV": 0.0, "absorption_of_a_small_sphere_in_water_um2_per_um3": {"400 to 700 nm": 27, "700 to 1350 nm": 6.9}, "mean_interband_ε2_from_800_to_2500_nm": 29}, "ground_state": {"method": "r²SCAN", "program": "dft", "energy_above_hull_meV_per_atom": 41, "magnetic_order": "ferromagnetic"}, "notes_on_the_results": {"notes": ["The free electrons' plasma energy is 4.33 eV (4.3 across c and 4.4 along c). The mean ε₁ first rises through zero at 2.56 eV, but with an ε₂ of 7.6 that is too damped to count as a plasmon. The lowest zero that is sharp, or has little loss, is the plasmon at 11.70 eV.", "Up to 8 eV, the mean ε₂ of the transitions between bands has a local peak of 6.7 at 5.8 eV. It is already over 1 at 0.3 eV, the lowest energy that is looked at, so no onset is given. A clear window, in which it stays under 1 just above the plasmon, is looked for only where the plasmon lies under 5 eV.", "At 633 nm, by axis, ε is −3.4 + 7.0i across c and −8.4 + 9.3i along c. Depending on the polarisation, it reflects 49% across c and 65% along c, a contrast of 15 points by the unrounded values.", "Between 0.5 and 5 eV, a small sphere of it in water absorbs with its most prominent peak at 4.92 eV, where its cross-section for each volume is 79 μm² per μm³ and ε is −1.4 + 5.3i for the polarisation that absorbs most. The sphere's plasmon needs ε₁ near −3.5 and a small ε₂.", "From 2.20 eV to 3.13 eV, ε₁ is negative for one polarisation and positive for another, and that is the widest of several such stretches. But to count as hyperbolic it has to be larger in size than ε₂ in both, and no such range is 0.05 eV wide. Within that stretch it comes nearest at 2.63 eV, where ε is 1.4 + 7.7i across c and −1.3 + 7.0i along c."]}, "run_times": {"this_property": ["r²SCAN single point with independent-particle optics (4 atoms, 2,592 k-points, 648-point k-mesh for the optics, 75 bands, k·p interpolation between the k-points, spin-polarised): 2.5 min on 4 vCPUs (Intel Xeon)."]}}